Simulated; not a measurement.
{"formula": "Zr3Ni4Si4", "space_group": "Immm", "property": "optical response and colour of a metal", "method": {"name": "r²SCAN", "program": "dft", "known_error": "In our tests on 21 metals, its reflectance near 633 nm missed the measured one by 4 percentage points in the median, but by 19 to 28 in copper, TiN and AuAl₂, and in an earlier test by 38 in VN."}, "notes": ["The spectrum is that of independent particles, without local fields or spin–orbit coupling. The free electrons' damping isn't calculated, but taken as 0.1 eV. The transitions between bands are smeared by 0.1 eV, and their lifetimes, which would smooth peaks and dips, are left out.", "A reflectance is a flat surface's at normal incidence, and the colour is that of its mirror reflection in daylight. They and ε are means over polarisations. The film is free-standing and has that mean ε, and the sunlight is AM1.5G. The sphere is far smaller than the wavelength, and a value for a range is a mean over photon energy.", "The lowest plasmon is taken as the first energy at which ε₁ rises through zero with an ε₂ under 2, or under 5 if that zero is sharp. The strongest peak of energy loss can lie far higher. Over 8 eV ε₁ often grazes zero, so the plasmon can be many eV wide, and another zero could have counted. Its energy hasn't been tested against measurement."], "structure": {"cell": {"a": 3.857, "b": 6.365, "c": 12.684}, "sites": [["Zr", "2a", 0, 0, 0], ["Zr", "4j", 0.5, 0, 0.3731], ["Ni", "8l", 0, 0.3013, 0.3233], ["Si", "4h", 0, 0.1939, 0.5], ["Si", "4i", 0, 0, 0.2139]], "relaxed_in": "r²SCAN", "starting_structure": "a calculated one from the Alexandria database"}, "values": {"unscreened_plasma_energy_of_free_electrons_eV": 1.85, "least_unscreened_plasma_energy_over_polarisations_eV": 1.17, "polarisation_of_plasmon_and_onset": "along a", "lowest_plasmon_eV": 19.18, "interband_onset_eV": null, "reflectance_percent": {"450 nm": 46, "550 nm": 50, "633 nm": 51, "650 nm": 51}, "permittivity_at_633_nm": {"ε1": 4.1, "ε2": 20}, "interband_ε2": {"0.5 eV": 57, "0.75 eV": 33, "1 eV": 30, "1.25 eV": 29, "1.5 eV": 27, "2 eV": 19, "3 eV": 15, "5 eV": 10}, "colour_CIELAB": {"L*": 75, "a*": 0, "b*": 2, "C*": 2}, "sunlight_absorbed_by_an_opaque_piece_percent": 47, "daylight_through_a_10_nm_film_percent": 24, "width_of_hyperbolic_range_eV": 0.0, "absorption_of_a_small_sphere_in_water_um2_per_um3": {"400 to 700 nm": 13, "700 to 1350 nm": 4.4}, "mean_interband_ε2_from_800_to_2500_nm": 33}, "ground_state": {"method": "r²SCAN", "program": "dft", "energy_above_hull_meV_per_atom": 0, "magnetic_order": "none"}, "notes_on_the_results": {"notes": ["The free electrons' plasma energy is 1.85 eV (2.2 along a, 2.0 along b and 1.2 along c). The plasmon is given for light polarised along a, where the crystal conducts best. That polarisation's ε₁ first rises through zero at 0.31 eV, but with an ε₂ of 68 that is too damped to count as a plasmon. The lowest zero that is sharp, or has little loss, is the plasmon at 19.18 eV.", "For light polarised along a, the ε₂ of the transitions between bands is already over 1 at 0.3 eV, the lowest energy that is looked at, so no onset is given. A clear window, in which it stays under 1 just above the plasmon, is looked for only where the plasmon lies under 5 eV.", "At 633 nm, depending on the polarisation, it reflects 50% along a, 52% along b and 50% along c, a contrast of 3 points by the unrounded values.", "The absorption of a small sphere of it in water has no strong, clear peak between 0.5 and 5 eV, but rises to 43 μm² per μm³ by 5 eV. The sphere's plasmon needs ε₁ near −3.5 and a small ε₂.", "From 5.86 eV to 6.37 eV, ε₁ is negative for one polarisation and positive for another, and that is the widest of several such stretches. But to count as hyperbolic it has to be larger in size than ε₂ in both, and no such range is 0.05 eV wide. Within that stretch it comes nearest at 6.08 eV, where ε is −1.1 + 9.1i along a, 1.2 + 9.5i along b and −0.40 + 8.1i along c."]}, "run_times": {"this_property": ["r²SCAN single point with independent-particle optics (11 atoms, 432 k-points, 146 bands, k·p interpolation between the k-points): 3.1 min on 4 vCPUs (AMD EPYC)."]}}